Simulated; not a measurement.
{"formula": "Cu2Ga2Te3Se", "space_group": "C2", "property": "Seebeck coefficient against doping and temperature", "of": {"carriers": "holes"}, "method": {"name": "Boltzmann equation at a constant relaxation time, on HSE06's bands with spin–orbit coupling, as our own script fitted them to its levels and r²SCAN's", "program": "The DFT code and BoltzTraP2 26.3.1", "known_error": "In our tests on 16 doped crystals with gaps under 1 eV in r²SCAN, it missed 66 measured coefficients by 20 μV/K in the median, and nine in ten by under 70."}, "notes": ["BoltzTraP2 interpolated the bands from 370 k-points that symmetry leaves distinct, and misses further points near the edges by about 1 meV.", "Each mass is that of one parabolic band with as many holes and the same conductivity or Seebeck coefficient.", "The values without an axis are for grains of all orientations side by side. In so low a symmetry the axes are the conductivity's principal ones, which are found anew at each doping and temperature.", "While one sign of carrier conducts, the coefficient depends on how the relaxation time changes with energy, and not on its length. The second set of values has scattering in proportion to the density of states, which in doped crystals missed measurements by more, nearly always falling short, and sometimes had the wrong sign.", "Doping only moves the Fermi level in the static crystal's bands, which is crude at 10²¹ per cm³. Phonon drag and polarons are left out, and whether the crystal can be so doped or so heated isn't calculated.", "The remaining notes are on the crystal's structure and ground state.", "r²SCAN+rVV10 puts Cu's and Ag's filled d levels too high, so such a compound's gap is typically 0.6 to 1.1 eV too narrow, and can close.", "With spin–orbit coupling a gap in r²SCAN+rVV10 is usually too narrow, so it needn't be nearer the real one than the gap without."], "caution": "Some of these results are doubtful; see the notes after them.", "values": {"net_doping_per_cm3": [1e+18, 1e+19, 1e+20, 1e+21], "seebeck_coefficient_microvolt_per_K": {"300 K": [440, 251, 97, 34], "600 K": [546, 350, 172, 66], "900 K": [612, 416, 230, 97]}, "seebeck_coefficient_with_scattering_by_density_of_states_microvolt_per_K": {"300 K": [348, 175, 54, 10], "600 K": [467, 274, 108, 21], "900 K": [523, 335, 154, 34]}, "seebeck_coefficient_by_axis_microvolt_per_K": {"best conducting": {"300 K": [432, 249, 99, 34], "600 K": [550, 354, 175, 67], "900 K": [615, 420, 233, 97]}, "second": {"300 K": [444, 251, 96, 34], "600 K": [546, 350, 172, 67], "900 K": [612, 416, 230, 98]}, "third": {"300 K": [444, 252, 95, 33], "600 K": [542, 347, 170, 65], "900 K": [609, 413, 227, 97]}}, "conductivity_over_relaxation_time_1e18_per_ohm_m_s": {"300 K": [0.06, 0.59, 5.4, 42], "600 K": [0.054, 0.54, 5.1, 41], "900 K": [0.05, 0.5, 4.8, 40]}, "conductivity_over_relaxation_time_by_axis_1e18_per_ohm_m_s": {"best conducting": {"300 K": [0.061, 0.59, 5.6, 45], "600 K": [0.056, 0.55, 5.3, 44], "900 K": [0.052, 0.52, 5.0, 43]}, "second": {"300 K": [0.059, 0.58, 5.4, 42], "600 K": [0.054, 0.53, 5.0, 41], "900 K": [0.049, 0.49, 4.7, 40]}, "third": {"300 K": [0.059, 0.58, 5.3, 39], "600 K": [0.053, 0.53, 4.9, 39], "900 K": [0.048, 0.48, 4.6, 37]}}, "undoped_seebeck_coefficient_microvolt_per_K": {"600 K": -552, "900 K": -328}, "undoped_seebeck_coefficient_with_scattering_by_density_of_states_microvolt_per_K": {"600 K": -956, "900 K": -617}, "undoped_seebeck_coefficient_by_axis_microvolt_per_K": {"best conducting": {"600 K": -600, "900 K": -371}, "second": {"600 K": -559, "900 K": -342}, "third": {"600 K": -486, "900 K": -254}}, "undoped_conductivity_over_relaxation_time_1e18_per_ohm_m_s": {"600 K": 2.9e-05, "900 K": 0.0028}, "undoped_conductivity_over_relaxation_time_by_axis_1e18_per_ohm_m_s": {"best conducting": {"600 K": 3.2e-05, "900 K": 0.0032}, "second": {"600 K": 2.9e-05, "900 K": 0.0029}, "third": {"600 K": 2.6e-05, "900 K": 0.0024}}, "undoped_carriers_of_each_sign_per_cm3": {"600 K": 130000000000000.0, "900 K": 1.7e+16}, "fermi_level_below_the_valence_band_top_eV": {"300 K": [-0.06, 0.01, 0.11, 0.39], "600 K": [-0.19, -0.06, 0.09, 0.38], "900 K": [-0.34, -0.16, 0.04, 0.36]}, "conductivity_mass_in_electron_masses": {"300 K": [0.47, 0.48, 0.52, 0.67], "600 K": [0.52, 0.52, 0.55, 0.68], "900 K": [0.57, 0.57, 0.59, 0.7]}, "seebeck_mass_in_electron_masses": {"300 K": [0.66, 0.68, 0.74, 1.1], "600 K": [0.75, 0.76, 0.81, 1.1], "900 K": [0.84, 0.85, 0.89, 1.2]}, "highest_power_factor_over_relaxation_time_1e10_W_per_m_K2_s": {"300 K": 5.2, "600 K": 18, "900 K": 38}, "doping_at_that_power_factor_per_cm3": {"300 K": 6e+19, "600 K": 1e+21, "900 K": 1e+21}, "seebeck_coefficient_at_that_power_factor_microvolt_per_K": {"300 K": 129, "600 K": 68, "900 K": 97}, "with_a_coefficient_of_at_least_100_microvolt_per_K": {"highest_power_factor_over_relaxation_time_1e10_W_per_m_K2_s": {"600 K": 17, "900 K": 38}, "doping_at_that_power_factor_per_cm3": {"600 K": 4e+20, "900 K": 9e+20}, "seebeck_coefficient_at_that_power_factor_microvolt_per_K": {"600 K": 102, "900 K": 100}}, "gap_of_these_bands_eV": 1.19}, "structure": {"cell": {"a": 13.084, "b": 5.904, "c": 5.892, "beta": 116.37}, "sites": [["Cu", "4c", 0.1186, 0, 0.855], ["Ga", "4c", 0.1218, 0.4757, 0.3821], ["Te", "2a", 0, 0.7454, 0], ["Te", "4c", 0.2498, 0.736, 0.7638], ["Se", "2b", 0, 0.2333, 0.5]], "relaxed_in": "r²SCAN+rVV10", "starting_structure": "a calculated one from the Open Quantum Materials Database"}, "ground_state": {"method": "r²SCAN+rVV10", "program": "dft", "energy_above_hull_meV_per_atom": 12, "magnetic_order": "none"}, "notes_on_the_results": {"notes": ["The bands are r²SCAN's, corrected by a fit to HSE06's own levels at 38 k-points. Near the edges the fit misses a point that is left out of it by about 5 meV, on average.", "The bands have a gap of 1.19 eV, against a gap of 0.58 eV in r²SCAN with spin–orbit coupling.", "Within 0.3 eV of their top, the valence bands have maxima at Γ (one valley) and at Γ (one valley, 0.03 eV lower).", "The undoped values hang on the gap, and the coefficient above all on the assumption that electrons and holes have the same relaxation time. At 600 and 900 K they hold only for a perfect crystal, since a real one's defects can outnumber so few carriers. At 600 K the coefficient can be tens of μV/K off, since the sums count no state over 18 kT from the Fermi level. At 300 K the gap is too wide for the sums to give them.", "The highest power factor is sought among the dopings of 10¹⁷ to 10²¹ per cm³ that give the coefficient the carriers' own sign, and leave the Fermi level within 0.5 eV of the gap. At 900 K it is still rising at one of those limits. At 600 and 900 K its coefficient is under 100 μV/K in size, so the carriers' own conduction of heat would leave a poor thermoelectric."]}, "run_times": {"this_property": ["r²SCAN single point, 2 runs (8 atoms): 8 s (48 k-points) and 24 s (200 k-points) on 4 vCPUs (Intel Xeon).", "r²SCAN single point with band energies (8 atoms, 135 k-points, bands at 179 k-points): 26 s on 16 vCPUs (Intel Xeon).", "r²SCAN single point with band energies (8 atoms, 135 k-points, bands at 5 k-points): 22 s on 4 vCPUs (Intel Xeon).", "r²SCAN+SOC single point with band energies, 9 runs (8 atoms, 96 k-points): from 37 s (bands at 7 k-points) to 3.7 min (bands at 40 k-points) on 16 vCPUs (Intel Xeon), summing to 14 min.", "Gaussian-process model of a hybrid's correction to the bands, 3 runs: 2 to 3 s each on 4 vCPUs, summing to 7 s.", "HSE06+SOC single point with band energies, 2 runs (8 atoms, 16 k-points, light settings): 5.4 min (bands at 13 k-points) and 19 min (bands at 18 k-points) on 16 vCPUs.", "BoltzTraP2, band interpolation and Boltzmann transport (8 atoms, 14 bands, 370 irreducible k-points): 18 s on 4 vCPUs (Intel Xeon).", "BoltzTraP2, band interpolation and search for valleys (8 atoms, 14 bands, 370 irreducible k-points): 13 s on 4 vCPUs (Intel Xeon).", "Together these used 10 vCPU-hours."]}}